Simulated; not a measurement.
{"material": "amorphous SiO₂/largely crystalline HfO₂ with an oxide layer of 75% Sr and 25% Sc", "family": "dipole layers between amorphous silica and largely crystalline hafnia", "design": {"dopant": "Sc", "codopant": "Sr", "share": 75}, "added_cations_1e14_per_cm2": {"Sc": 1.81, "Sr": 5.44}, "method": "Learned potentials made this structure. NEP89 quenched the two films, and PET-MAD relaxed them, and then, with every mass set to 25 u, melted the middle of the stack at 5000 K, held it at 3200 K for 4.5 ps, cooled it to 1400 K in 9 ps and then to 100 K, and relaxed it. r²SCAN at 500 eV (PAW, Γ point, dipole correction) then relaxed it for up to 12 steps, towards 0.12 eV/Å. Atoms tagged 0 stayed where the potentials put them, and those tagged 2 moved as one body. The undoped stacks' and crystalline oxides' values were calculated beforehand in the DFT code, with the same PAW files. A threshold shift is the vacuum step of a blank, which is the same stack with a layer of HfO₂, less this stack's.", "check_against_measurements": "This method missed its check: for six elements, differences between mean shifts were 0.32 V off, where 0.25 was allowed and predicting no change gives 0.44. That supports a large change's direction, and not its size. The other quantities are unchecked. Measured with Sc alone, in other stacks: −0.05 V for a whole film of its oxide, with fixed charge taken out (Adachi et al., ECS Transactions 11(4), 157, 2007). Measured with Sr alone, in other stacks: the most negative of five caps of unknown dose (Kirsch et al., Applied Physics Letters, 2008), whose shifts were 0.25 to 0.6 V in size (Sivasubramani et al., VLSI Symposium 2007).", "limits": "There is no silicon channel, gate metal or fixed charge, and the layer was put at the interface by hand. The potentials have no explicit long-range electrostatics. PET-MAD's energies favour large dipoles more than r²SCAN's do, so it probably exaggerates differences between layers. The slab's free faces can set its gap. The melt's height is fixed by an assumed volume for each oxide, which the added thickness mostly repeats.", "note": "This is one small glass. Its step scatters from glass to glass by 0.6 to 1.2 V, depending on the layer, so only the mean of many is a prediction. A state's shares are as the DFT code divides it among the atoms, and another division would give other shares.", "zero_of_the_shifts": "The blank only adds HfO₂ to HfO₂, which should shift nothing, yet its vacuum step lies 0.26 ± 0.05 V from that of the stack with no layer, for an unknown cause. So the zero of these shifts is unsure by about that much, and those from the blank were mostly more negative than the measured ones.", "threshold_shift_of_all_cells_V": {"mean": -0.955, "standard_error": 0.077, "cells": 127, "mean_from_the_stack_with_no_layer": -0.691}, "r2SCAN": {"vacuum_step_hafnia_less_silica_eV": -0.601, "slab_gap_eV": 4.033, "highest_filled_state_shares": {"O": 0.94, "Si": 0.0, "Hf": 0.05, "Sc": 0.0, "Sr": 0.0}, "lowest_empty_state_shares": {"O": 0.4, "Si": 0.0, "Hf": 0.6, "Sc": 0.0, "Sr": 0.0}, "threshold_shift_V": -1.343, "largest_force_left_eV_per_angstrom": 0.079, "dopants": {"Sc": {"effective_coordination_number": 4.87, "oxygen_bond_angstrom": 2.055, "share_of_its_oxygens_on_Si": 0.5, "share_of_its_oxygens_on_Hf": 0.6}, "Sr": {"effective_coordination_number": 5.28, "oxygen_bond_angstrom": 2.562, "share_of_its_oxygens_on_Si": 0.68, "share_of_its_oxygens_on_Hf": 0.54}}, "Si_O_Si_bridges": 38, "oxygens_on_one_Si": 20, "O_O_bonds": 0}, "structure_from_the_learned_potentials": {"cell_angstrom": [10.5, 10.5, 29.0], "elements": "O O O O O Si Si O Si Si Si Si O O O O O O Si O O O Si O Si Si O Si Si O O O O O O Si O O O O Si O O O O Si Si Si O O O Si Si Si O O O O O O O Si O O O Si O O Si Si O O Hf Hf O Hf Hf O Hf O O O O O Hf O O O O Hf O O Hf Hf Hf Hf Hf O Hf O O Hf Hf O O O O O O O O Hf O O Hf O Hf O O O O O Hf O O Hf O O O O O Hf O O O O Hf O Hf O O O Hf O Sc O O Sc O Sr O O O O Sr Sr Sr O Sr O Sr", "tags": "11100010101011010011110001001100010111001110101101010011110111000111000021212112221112111112212111112221211122222222222121111112212221112112122211111111111111111", "positions_angstrom": [[0.016, 8.401, 12.289], [1.213, 10.379, 11.362], [0.167, 9.525, 18.209], [3.056, 2.138, 5.244], [9.836, 2.84, 7.536], [6.588, 8.017, 8.493], [10.019, 6.861, 12.535], [6.633, 6.939, 7.289], [2.754, 8.275, 9.352], [5.746, 5.693, 6.801], [9.054, 3.241, 11.581], [9.728, 3.36, 5.982], [9.358, 9.647, 10.377], [4.118, 9.255, 14.3], [7.892, 8.933, 8.339], [4.786, 1.616, 13.817], [4.562, 0.267, 6.411], [6.863, 2.815, 7.476], [7.189, 6.298, 13.582], [2.225, 2.13, 11.635], [7.563, 2.692, 11.301], [6.536, 7.505, 10.001], [1.737, 2.535, 6.077], [1.404, 1.349, 7.154], [3.181, 6.99, 6.657], [0.326, 9.09, 10.872], [0.522, 5.616, 8.486], [4.098, 9.515, 7.278], [0.357, 0.076, 16.872], [3.549, 8.168, 10.718], [2.936, 9.624, 8.429], [5.341, 8.984, 8.167], [10.031, 4.957, 6.107], [0.639, 1.414, 17.791], [1.696, 6.51, 6.255], [0.853, 1.442, 11.133], [10.328, 6.267, 11.047], [10.016, 1.919, 11.885], [3.284, 7.019, 8.291], [5.412, 4.876, 8.162], [6.224, 1.386, 14.627], [0.667, 1.681, 9.573], [6.36, 5.229, 12.695], [1.871, 3.975, 6.846], [9.149, 4.22, 12.82], [6.883, 3.196, 5.882], [2.338, 3.748, 12.017], [0.308, 5.092, 10.047], [3.531, 8.483, 6.155], [9.658, 3.943, 10.215], [0.426, 2.668, 5.122], [5.082, 8.079, 14.763], [5.512, 3.273, 8.277], [0.095, 1.511, 8.109], [1.127, 8.324, 9.703], [8.395, 7.014, 12.707], [1.584, 3.903, 13.406], [0.239, 6.334, 13.863], [6.562, 4.777, 5.752], [7.451, 0.748, 9.556], [5.799, 0.611, 11.463], [8.519, 10.175, 9.061], [9.449, 0.382, 8.011], [4.343, 6.039, 6.076], [8.344, 2.953, 5.274], [6.556, 1.659, 10.558], [5.554, 2.712, 9.774], [6.103, 7.593, 13.53], [0.892, 5.282, 6.947], [4.426, 1.811, 6.035], [4.299, 2.592, 7.458], [5.72, 2.302, 5.186], [7.336, 1.787, 23.448], [0.279, 0.612, 19.676], [2.083, 0.644, 23.868], [0.48, 7.89, 19.49], [3.836, 1.794, 23.448], [4.39, 5.313, 17.792], [7.921, 9.633, 16.076], [2.08, 5.897, 23.876], [0.333, 3.047, 21.869], [9.083, 8.337, 23.817], [7.396, 6.533, 17.979], [0.214, 6.707, 17.856], [3.712, 1.993, 19.823], [5.588, 0.643, 23.871], [5.811, 1.575, 16.205], [7.01, 2.708, 14.119], [1.783, 1.789, 20.131], [7.374, 3.26, 19.608], [9.135, 9.941, 20.312], [0.331, 5.572, 22.061], [3.831, 7.047, 23.446], [3.83, 8.853, 19.618], [9.084, 9.705, 22.339], [5.224, 3.502, 16.962], [7.308, 0.184, 19.676], [4.724, 4.18, 15.196], [7.434, 6.54, 20.005], [8.653, 4.758, 20.123], [9.081, 5.895, 23.878], [0.332, 1.79, 23.449], [5.585, 9.708, 22.343], [5.7, 4.599, 20.26], [5.583, 5.899, 23.875], [1.779, 9.549, 20.216], [9.5, 0.338, 16.053], [10.073, 4.635, 16.257], [7.336, 0.322, 22.05], [5.583, 3.085, 23.823], [9.084, 3.082, 23.831], [2.082, 9.711, 22.339], [2.08, 8.338, 23.812], [0.332, 8.298, 21.859], [7.334, 7.044, 23.448], [0.332, 0.325, 22.053], [9.083, 4.454, 22.356], [7.343, 3.045, 21.87], [5.579, 8.34, 23.818], [7.693, 5.858, 15.029], [3.834, 8.299, 21.859], [3.729, 2.721, 17.996], [8.946, 6.283, 16.69], [2.407, 4.376, 20.169], [1.56, 9.993, 16.004], [5.343, 3.649, 13.494], [2.462, 7.117, 19.654], [7.338, 8.294, 21.861], [3.832, 5.571, 22.062], [5.977, 1.78, 19.759], [3.837, 0.325, 22.055], [5.583, 4.459, 22.353], [2.085, 3.085, 23.823], [7.056, 0.004, 14.379], [6.991, 3.771, 17.765], [8.819, 1.829, 19.493], [0.331, 7.046, 23.445], [9.102, 8.072, 15.912], [3.87, 5.615, 19.684], [9.082, 0.638, 23.869], [5.688, 9.631, 20.308], [7.335, 5.571, 22.062], [2.08, 4.458, 22.352], [3.835, 3.047, 21.866], [10.404, 4.398, 14.323], [9.145, 7.351, 20.004], [7.347, 9.948, 17.914], [5.328, 7.103, 17.336], [1.721, 4.545, 10.692], [4.826, 6.059, 10.728], [4.278, 6.879, 15.463], [5.327, 7.182, 19.578], [6.129, 8.49, 15.967], [3.834, 8.414, 17.677], [0.564, 3.835, 18.571], [7.266, 9.211, 12.012], [3.658, 10.454, 12.316], [3.764, 0.24, 18.982], [3.808, 0.168, 16.562], [3.905, 4.101, 12.056], [1.912, 7.579, 15.926]]}, "structure_after_r2SCAN": {"cell_angstrom": [10.5, 10.5, 29.0], "elements": "O O O O O Si Si O Si Si Si Si O O O O O O Si O O O Si O Si Si O Si Si O O O O O O Si O O O O Si O O O O Si Si Si O O O Si Si Si O O O O O O O Si O O O Si O O Si Si O O Hf Hf O Hf Hf O Hf O O O O O Hf O O O O Hf O O Hf Hf Hf Hf Hf O Hf O O Hf Hf O O O O O O O O Hf O O Hf O Hf O O O O O Hf O O Hf O O O O O Hf O O O O Hf O Hf O O O Hf O Sc O O Sc O Sr O O O O Sr Sr Sr O Sr O Sr", "tags": "11100010101011010011110001001100010111001110101101010011110111000111000021212112221112111112212111112221211122222222222121111112212221112112122211111111111111111", "positions_angstrom": [[-0.036, 8.382, 12.274], [1.165, 10.372, 11.349], [-0.048, 9.448, 18.128], [3.056, 2.138, 5.244], [9.836, 2.84, 7.536], [6.588, 8.017, 8.493], [9.948, 6.841, 12.513], [6.633, 6.939, 7.289], [2.726, 8.274, 9.342], [5.746, 5.693, 6.801], [9.016, 3.243, 11.549], [9.728, 3.36, 5.982], [9.33, 9.656, 10.375], [3.963, 9.184, 14.214], [7.892, 8.933, 8.339], [4.711, 1.598, 13.674], [4.562, 0.267, 6.411], [6.863, 2.815, 7.476], [7.096, 6.267, 13.509], [2.204, 2.121, 11.627], [7.537, 2.657, 11.29], [6.517, 7.502, 9.995], [1.737, 2.535, 6.077], [1.404, 1.349, 7.154], [3.181, 6.99, 6.657], [0.29, 9.078, 10.865], [0.522, 5.616, 8.486], [4.098, 9.515, 7.278], [0.161, 0.018, 16.821], [3.507, 8.175, 10.714], [2.936, 9.624, 8.429], [5.341, 8.984, 8.167], [10.031, 4.957, 6.107], [0.389, 1.351, 17.758], [1.696, 6.51, 6.255], [0.832, 1.442, 11.128], [10.27, 6.264, 11.02], [9.994, 1.937, 11.86], [3.284, 7.019, 8.291], [5.412, 4.876, 8.162], [6.109, 1.315, 14.528], [0.669, 1.693, 9.566], [6.328, 5.189, 12.584], [1.871, 3.975, 6.846], [9.094, 4.244, 12.769], [6.883, 3.196, 5.882], [2.297, 3.739, 12.009], [0.264, 5.082, 10.037], [3.531, 8.483, 6.155], [9.603, 3.941, 10.172], [0.426, 2.668, 5.122], [4.923, 8.003, 14.678], [5.512, 3.273, 8.277], [0.095, 1.511, 8.109], [1.098, 8.327, 9.684], [8.324, 7.004, 12.678], [1.527, 3.89, 13.387], [0.159, 6.313, 13.842], [6.562, 4.777, 5.752], [7.436, 0.768, 9.502], [5.778, 0.56, 11.392], [8.506, 10.182, 9.053], [9.449, 0.382, 8.011], [4.343, 6.039, 6.076], [8.344, 2.953, 5.274], [6.536, 1.638, 10.531], [5.537, 2.705, 9.767], [5.983, 7.537, 13.456], [0.892, 5.282, 6.947], [4.426, 1.811, 6.035], [4.299, 2.592, 7.458], [5.72, 2.302, 5.186], [7.092, 1.583, 23.368], [0.018, 0.498, 19.628], [1.839, 0.44, 23.788], [0.219, 7.789, 19.434], [3.592, 1.59, 23.368], [4.181, 5.162, 17.7], [7.727, 9.571, 16.006], [1.836, 5.694, 23.796], [0.089, 2.843, 21.789], [8.839, 8.133, 23.737], [7.165, 6.398, 17.892], [-0.024, 6.655, 17.774], [3.472, 1.844, 19.737], [5.344, 0.44, 23.791], [5.655, 1.456, 16.094], [6.952, 2.619, 14.065], [1.573, 1.576, 20.11], [7.121, 3.062, 19.549], [8.923, 9.711, 20.224], [0.087, 5.369, 21.981], [3.587, 6.844, 23.366], [3.578, 8.685, 19.541], [8.84, 9.501, 22.259], [5.028, 3.377, 16.885], [7.076, -0.014, 19.634], [4.66, 4.12, 15.112], [7.186, 6.35, 19.932], [8.42, 4.546, 20.049], [8.837, 5.692, 23.798], [0.088, 1.586, 23.369], [5.341, 9.504, 22.263], [5.465, 4.423, 20.174], [5.339, 5.696, 23.795], [1.541, 9.371, 20.146], [9.312, 0.259, 15.977], [9.897, 4.582, 16.199], [7.092, 0.118, 21.97], [5.339, 2.882, 23.743], [8.84, 2.878, 23.751], [1.838, 9.507, 22.259], [1.836, 8.135, 23.731], [0.088, 8.095, 21.778], [7.09, 6.84, 23.368], [0.088, 0.122, 21.973], [8.839, 4.25, 22.276], [7.099, 2.841, 21.79], [5.335, 8.136, 23.737], [7.543, 5.784, 14.953], [3.59, 8.095, 21.779], [3.553, 2.515, 17.876], [8.745, 6.221, 16.634], [2.208, 4.159, 20.051], [1.391, 9.965, 15.967], [5.327, 3.617, 13.427], [2.2, 6.937, 19.56], [7.094, 8.09, 21.781], [3.588, 5.368, 21.982], [5.734, 1.585, 19.702], [3.593, 0.122, 21.975], [5.339, 4.256, 22.273], [1.841, 2.881, 23.743], [6.907, -0.086, 14.267], [6.782, 3.606, 17.708], [8.574, 1.635, 19.473], [0.087, 6.842, 23.365], [8.873, 8.001, 15.828], [3.629, 5.454, 19.59], [8.838, 0.435, 23.789], [5.454, 9.435, 20.221], [7.091, 5.368, 21.982], [1.836, 4.254, 22.272], [3.591, 2.843, 21.786], [10.332, 4.369, 14.296], [8.91, 7.121, 19.938], [7.156, 9.823, 17.852], [5.12, 6.963, 17.245], [1.665, 4.529, 10.688], [4.786, 6.081, 10.753], [4.111, 6.79, 15.343], [5.08, 7.009, 19.483], [5.928, 8.418, 15.91], [3.609, 8.264, 17.595], [0.233, 3.764, 18.566], [7.218, 9.188, 12.01], [3.62, 10.422, 12.241], [3.518, 0.073, 18.933], [3.662, 0.064, 16.535], [3.855, 4.114, 12.03], [1.732, 7.538, 15.877]]}, "run_times": ["melt and quench of 2 cells with the learned potential PET-MAD, 64 runs (161 atoms): 1,983 to 5,101 s each on 4 vCPUs (AMD EPYC, Intel Xeon).", "r²SCAN relaxation, 127 runs (161 atoms): 94 to 748 s each on 16 vCPUs (AMD EPYC, Intel Xeon).", "HSE06 single point, 4 runs (161 atoms): 388 to 964 s each on 16 vCPUs (AMD EPYC, Intel Xeon)."]}